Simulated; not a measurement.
{"formula": "LuNiO3", "space_group": "Imma", "property": "surface energy and work function", "of": {"face": "(0 1 0)", "terminations": ["LuO, with O at 1.41 Å beneath it as cut", "O, with Ni at 0.49 Å beneath it as cut"]}, "method": {"name": "r²SCAN on a slab", "program": "dft", "known_error": "In our r²SCAN tests on four faces of Fe and Ni, work functions were 0.25 to 1.0 eV too low, and Fe's mean surface energy matched measurement; other magnets' are untested."}, "notes": ["The slab was started in the crystal's magnetic order, and no other was tried at the face.", "The surface stress is rough: in our test on one face of a metal, it went from 0.8 to 1.9 N/m with the mesh and the thickness.", "The moments are sizes, for each element's outermost atoms, however deep those lie. Each is within a sphere whose radius is about 0.4 of its atom's shortest bond, so a change in that bond at the face changes the value by that alone.", "The cut breaks 14.8 Lu–O (2.25 Å) and 7.4 Ni–O (1.98 Å) bonds per nm², for the two new faces together.", "The slab's two sides differ, so its energy and stress are their means, and any pair of numbers is in the order of the terminations.", "The slab's atoms weren't shaken in DFT, so any distortion that orders the orbitals at the face may have been missed. In our tests with a U on six faces whose ions have a choice of orbitals, shaking lowered two surface energies, by 12 and 23%.", "The slab is bare and stoichiometric. A learned potential (PET-OMat) chose its cut and starting positions, from which r²SCAN relaxed it, with its middle held. A reconstruction may have been missed, and no other thickness was tried.", "The remaining notes are on the crystal's structure and ground state.", "Without a U, r²SCAN can turn an insulating oxide or halide with moments into a metal.", "r²SCAN can give a metal moments that are too large, or that the real one lacks, and can choose the wrong order."], "caution": "Some of these results are doubtful; see the notes after them.", "structure": {"cell": {"a": 5.167, "b": 7.578, "c": 5.242}, "sites": [["Lu", "4e", 0, 0.25, 0.4772], ["Ni", "4a", 0, 0, 0], ["O", "4e", 0, 0.25, 0.8916], ["O", "8g", 0.25, 0.0643, 0.25]], "relaxed_in": "r²SCAN", "starting_structure": "a calculated one from the Open Quantum Materials Database", "slab": {"atoms": 40, "thickness_A": 15.2, "surface_cell": {"a": 5.17, "b": 5.24, "gamma": 90.0}}}, "values": {"mean_surface_energy_J_per_m2": null, "work_function_eV": [3.4, 6.45], "mean_tensile_surface_stress_averaged_over_directions_N_per_m": -0.3, "outer_atoms_move_out_from_slab_middle_A": [{"O": 0.16, "Lu": -0.29}, {"O": -0.34}], "moment_within_spheres_of_topmost_atoms_μB": [{"Ni": 1.22}, {"Ni": 0.82}], "their_moment_within_spheres_in_the_crystal_μB": [{"Ni": 0.95}, {"Ni": 0.95}]}, "ground_state": {"method": "r²SCAN", "program": "dft", "energy_above_hull_meV_per_atom": 73, "magnetic_order": "ferromagnetic"}, "notes_on_the_results": {"notes": ["Relaxed in a learned potential, the crystal would itself distort in this face's cell. That may have lowered the surface energy by up to 0.29 J/m², so it isn't given as a value. The slab's free planes may have distorted too, so its other values are less sure.", "In r²SCAN+U (U = 2.4 eV on Ni) the crystal is a metal. Here it's relaxed and cut without the U, which our slabs keep only for closed shells, or for magnets with a clear gap. The slab's d or f electrons may still have settled in other orbitals than the crystal's, which isn't checked directly.", "The remaining notes are on the crystal's structure and ground state.", "The crystal's relaxation began in space group R-3c with 10 atoms in the primitive cell, and didn't keep that symmetry.", "The crystal lies 73 meV per atom above another structure of this formula, one from the Materials Project in space group Pnma."]}, "run_times": {"this_property": ["The learned potential PET-OMat, first guess at the structure, which DFT may not use (40 atoms): 10 s on 4 vCPUs (Intel Xeon).", "The learned potential PET-OMat, screening and relaxations of candidate slabs, 3 runs (at most 96 atoms): from 76 s (1 face) to 2.9 min (3 faces) on 16 vCPUs (AMD EPYC), summing to 6.2 min.", "r²SCAN relaxation in a fixed cell, 3 runs (spin-polarised, cell with vacuum): from 2.7 min (40 atoms, 49 k-points, 6 steps) to 5.0 min (80 atoms, 21 k-points, 7 steps) on 16 vCPUs (AMD EPYC), summing to 10 min.", "r²SCAN single point, 6 runs (spin-polarised): from 2.6 min (40 atoms, 121 k-points, cell with vacuum) to 5.5 min (80 atoms, 44 k-points, cell with vacuum) on 16 vCPUs (AMD EPYC), summing to 22 min.", "Together these used 10 vCPU-hours.", "These runs were for 3 cuts of its faces together."]}}